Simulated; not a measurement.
{"formula": "Mg2Mn3ScS8", "space_group": "C2/m", "property": "vacancy", "of": {"defect": "Mg vacancy", "charge": 0}, "method": {"name": "r²SCAN supercell, relaxed in a fixed cell", "program": "dft", "known_error": "In 25 pure metals the vacancy's energy was 0.3 eV from the measured one on average and up to 1.1 eV off; no alloy or metallic compound was checked, and of magnetic compounds only two oxides, whose O vacancies were 0.3 and 0.9 eV too high."}, "notes": ["It is in a ferrimagnetic supercell of 56 atoms that repeats every 10.6 Å.", "In the compound the chemical potential of Mg is at most its element's, and wherever it is lower, the vacancy costs less by as much.", "The remaining notes are on the crystal's structure and ground state.", "r²SCAN can give a metal moments that are too large, or that the real one lacks, and can choose the wrong order."], "caution": "The crystal's structure or ground state is in some doubt; see the notes after the results.", "structure": {"cell": {"a": 12.43, "b": 7.504, "c": 7.506, "beta": 127.13}, "sites": [["Mg", "4i", 0.376, 0, 0.6318], ["Mn", "2a", 0, 0, 0], ["Mn", "4e", 0.25, 0.25, 0], ["Sc", "2c", 0, 0, 0.5], ["S", "4i", 0.2367, 0, 0.2243], ["S", "4i", 0.2551, 0, 0.7937], ["S", "8j", 0.0114, 0.2298, 0.7651]], "relaxed_in": "r²SCAN", "starting_structure": "a calculated one from the Alexandria database"}, "values": {"formation_energy_with_its_atom_put_in_its_element_eV": 3.66, "the_same_with_no_atom_moved_eV": 4.22, "element_as": "hcp Mg (space group P6_3/mmc)", "change_of_net_moment_muB": -1.1}, "ground_state": {"method": "r²SCAN", "program": "dft", "energy_above_hull_meV_per_atom": 64, "magnetic_order": "ferrimagnetic"}, "notes_on_the_results": {"notes": ["Relaxing moves the nearest atoms: 4 S by between 0.03 Å inwards and 0.12 Å outwards. The distances that shorten by 0.4 Å or more, to under 3.6 Å, are 1 Mg–S from 3.97 to 2.44 Å and 2 Mg–S from 4.35 to 2.67 Å. One further Mg atom moves by 2.2 Å.", "A learned potential (PET-OMat) gave DFT its first guess. It also pushed the atoms around this vacancy to look for other minima, and the lowest that it reached in that way led DFT to the form that counts. Such a search can miss a still lower one. Also relaxed: the same site from its first guess, 0.24 eV higher (its largest move is S's 0.20 Å). That comparison is only on the relaxation's coarser k-points.", "The remaining notes are on the crystal's structure and ground state.", "The crystal's relaxation began in space group R-3m with 14 atoms in the primitive cell, and didn't keep that symmetry.", "Against the structure on which the magnetic orders were first compared, the lowest one's relaxation strains the crystal by up to 4.7% and shifts atoms by up to 0.12 Å.", "The ground state's bands, in r²SCAN, touch or overlap only slightly, and that functional can close a real gap."]}, "run_times": {"this_property": ["The learned potential PET-OMat, relaxations of a supercell with a vacancy (55 atoms, 1 defect position): 47 s on 16 vCPUs (AMD EPYC).", "r²SCAN relaxation in a fixed cell, 3 runs (16 k-points, spin-polarised): from 66 s (55 atoms, 4 steps) to 70 s (55 atoms, 5 steps) on 16 vCPUs (AMD EPYC), summing to 3.4 min.", "r²SCAN single point, 4 runs (spin-polarised): from 36 s (14 atoms, 8×8×8 k-mesh) to 4.5 min (56 atoms, 128 k-points) on 16 vCPUs (AMD EPYC), summing to 9.1 min.", "r²SCAN single point (14 atoms, 4×4×4 k-mesh, spin-polarised): 14 s on 4 vCPUs (AMD EPYC).", "Together these used 3.6 vCPU-hours.", "Its runs, timed or not, include those on the perfect crystal, but not any shared ones behind its element's energy."]}}